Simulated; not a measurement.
{"formula": "GeAs2Te4", "space_group": "R-3m", "property": "orbital make-up of the electronic states", "method": {"name": "r²SCAN+rVV10, with Löwdin's projections of the states", "program": "our DFT code", "known_error": "In our tests on 61 crystals, our DFT code and VASP agreed within 0.05 eV on a centre and 1 point on a share nine times in ten, but another choice of orbitals often changes a share by 10 to 60% of itself, and typically moves a centre by 0.1 eV, or by 0.3 for an early metal's d and 0.7 for a metal's p."}, "notes": ["Our DFT code projects the states on free atoms' orbitals, made orthogonal by Löwdin's method, and our own script averages over energy, so counts and shares are approximate.", "A shell's centre is the mean energy of the middle 80% of its filled states, over all its element's atoms, and its marks are the means around their 10% and 90% points. Its count includes its share of the bonds, so a formally empty shell has one too.", "Energies are from the valence-band top, and states are counted down to −17 eV. A shell may have gaps between its marks, so its centre is a mean and needn't be a level. Weight in a distant band can pull a mark far out, and the centre too.", "The shares of the highest filled and the lowest empty state are means over any states that are degenerate with them. Those within 0.3 eV can differ, since a flatter band nearby can outweigh that state.", "The rest of the states lies in shells that aren't named, such as most elements' outer s, or in no orbital, as between the atoms.", "These states are calculated without spin–orbit coupling, which would split Te 5p, and could mix or swap the make-up of the band edges.", "The remaining notes are on the crystal's structure and ground state.", "The ground state's two gaps alone don't show whether spin–orbit coupling has inverted the bands.", "With spin–orbit coupling a gap in r²SCAN+rVV10 is usually too narrow, unless the bands are inverted, so it needn't be nearer the real one than the gap without."], "caution": "The crystal's structure or ground state is in some doubt; see the notes after the results.", "values": {"filled_shells": {"Ge 4s": {"electrons_per_atom": 1.8, "centre_eV": -7.56, "lower_mark_eV": -11.7, "upper_mark_eV": -1.2}, "Ge 4p": {"electrons_per_atom": 2.2, "centre_eV": -4.17, "lower_mark_eV": null, "upper_mark_eV": -1.8}, "As 4s": {"electrons_per_atom": 1.9, "centre_eV": -10.98, "lower_mark_eV": -13.8, "upper_mark_eV": -3.5}, "As 4p": {"electrons_per_atom": 3.0, "centre_eV": -4.33, "lower_mark_eV": -9.4, "upper_mark_eV": -2.2}, "Te 5s": {"electrons_per_atom": 1.8, "centre_eV": -11.4, "lower_mark_eV": -13.4, "upper_mark_eV": -6.9}, "Te 5p": {"electrons_per_atom": 4.1, "centre_eV": -3.04, "lower_mark_eV": -6.9, "upper_mark_eV": -0.8}}, "shares_within_0.3_eV_of_the_valence_band_top_percent": {"Te 5p": 73, "Ge 4s": 11, "As 4p": 7, "As 4s": 5, "Te 5s": 2, "Ge 4p": 1, "the rest": 2}, "shares_within_0.3_eV_of_the_conduction_band_bottom_percent": {"As 4p": 40, "Te 5p": 31, "Ge 4p": 20, "Te 5s": 4, "As 4s": 1, "the rest": 4}, "shares_of_the_highest_filled_state_percent": {"Te 5p": 78, "Ge 4s": 12, "As 4s": 4, "As 4p": 2, "Te 5s": 1, "the rest": 3}, "shares_of_the_lowest_empty_state_percent": {"As 4p": 47, "Ge 4p": 26, "Te 5p": 14, "Te 5s": 11, "the rest": 3}}, "structure": {"cell": {"a": 4.094, "c": 39.771}, "sites": [["Ge", "3a", 0, 0, 0], ["As", "6c", 0, 0, 0.4237], ["Te", "6c", 0, 0, 0.1295], ["Te", "6c", 0, 0, 0.2896]], "relaxed_in": "r²SCAN+rVV10", "starting_structure": "a calculated one from the Materials Project"}, "ground_state": {"method": "r²SCAN+rVV10", "program": "our DFT code", "energy_above_hull_meV_per_atom": 22, "magnetic_order": "none"}, "notes_on_the_results": {"notes": ["Part of Ge 4p lies far down, among the s bands, which pull its lower mark down to −11.2 eV, so that isn't given as a value.", "The remaining notes are on the crystal's structure and ground state.", "In r²SCAN+rVV10, a gap as narrow as this crystal's is often half the real one, or less."]}, "run_times": {"this_property": ["Our DFT code, r²SCAN+rVV10 single point with density of states (7 atoms, 8×8×8 k-mesh, 16×16×16 k-mesh for the density of states): 48 s on 16 vCPUs (Intel Xeon)."]}}